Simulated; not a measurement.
{"formula": "Y2NiIr", "space_group": "P2_1/m", "property": "plasma frequency and Fermi velocity", "method": {"name": "r²SCAN", "program": "The DFT code and BoltzTraP2 26.3.1", "known_error": "In our tests on 28 metals, its plasma frequencies missed the measured ones by 13% in the median and were mostly too high, most of all in the magnets Fe and FeSn, at 1.7 and 2.6 times the measured."}, "notes": ["BoltzTraP2 interpolated the bands from 924 irreducible k-points. The sums over the Fermi surface are at 300 K, without spin–orbit coupling. The plasma frequency is Drude's, unscreened. All electrons are taken to have one mean free path λ, which isn't calculated. Correlations that make electrons heavier are left out."], "caution": "The crystal's structure or ground state is in some doubt; see the notes after the results.", "structure": {"cell": {"a": 5.628, "b": 4.047, "c": 7.805, "beta": 110.33}, "sites": [["Y", "2e", 0.2123, 0.25, 0.4316], ["Y", "2e", 0.215, 0.25, 0.9252], ["Ni", "2e", 0.6466, 0.25, 0.7887], ["Ir", "2e", 0.642, 0.25, 0.284]], "relaxed_in": "r²SCAN", "starting_structure": "a calculated one from the Open Quantum Materials Database"}, "values": {"plasma_frequency_eV": 3.47, "rms_fermi_velocity_1e5_m_per_s": 4.43, "resistivity_times_mean_free_path_1e-16_ohm_m2": 19.2, "lowest_plasma_frequency_eV": 2.75, "highest_plasma_frequency_eV": 3.78, "resistivity_times_mean_free_path_along_best_axis_1e-16_ohm_m2": 16.2, "resistivity_times_mean_free_path_along_worst_axis_1e-16_ohm_m2": 28.8}, "ground_state": {"method": "r²SCAN", "program": "dft", "energy_above_hull_meV_per_atom": 6, "magnetic_order": "none"}, "notes_on_the_results": {"notes": ["The plasma frequency is 3.78 eV along b, 3.77 at 2° from c and 2.75 at 2° from the normal to the bc plane, with a root mean square of 3.47. On their own k-mesh, these sums have 0.49 states per eV and atom at the Fermi level.", "The resistivity times λ is 16.2 × 10⁻¹⁶ Ω m² along b, 16.7 at 4° from c and 28.8 at 4° from the normal to the bc plane, with a harmonic mean of 19.2.", "The remaining notes are on the crystal's structure and ground state.", "Learned potentials relaxed some other structures of this formula and put them higher, and DFT didn't calculate them, so one may still be lower."]}, "run_times": {"this_property": ["r²SCAN single point with band energies, 5 runs (8 atoms, 270 k-points): from 14 s (bands at 143 k-points) to 46 s (bands at 924 k-points) on 16 vCPUs (AMD EPYC), summing to 1.8 min.", "BoltzTraP2, band interpolation and Boltzmann transport, 3 runs (8 atoms, 5 bands): from 3 s (143 irreducible k-points) to 5 s (924 irreducible k-points) on 4 vCPUs (AMD EPYC), summing to 11 s.", "Together these used 29 vCPU-minutes."]}}